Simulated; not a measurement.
{"formula": "BiPtSbO6", "space_group": "P-31c", "property": "refractive index and optical absorption", "method": {"name": "r²SCAN by independent particles, moved to HSE06's gap, without excitons, local fields, phonons or spin–orbit coupling", "program": "dft", "known_error": "In our tests on 54 crystals with direct gaps over 1.2 eV, it missed the refractive index measured below the gap by 3% on average, while Abbe numbers were about a quarter too high, and absorption near the edge was often only half the measured."}, "notes": ["If p, d or f levels of Bi, Pt and Sb form a band edge, spin–orbit coupling mixes them, which can brighten a weak or forbidden transition, though not one that parity forbids, and can shrink the spread between polarisations.", "If this gap lies between the filled and the empty d levels of Pt, excitations within that shell can absorb light far below it.", "The onsets share the error of HSE06's gap. We have no test on such crystals, and in our tests on nine compounds of Pd, Pt or Ir without moments, none an oxide, fluoride or chloride, HSE06 missed the measured gap by 0.3 eV on average, either way.", "The remaining notes are on the crystal's structure and ground state.", "In our tests on compounds of Rh, Ir, Pd, Pt or Au with oxygen or a halogen, the gap in r²SCAN was typically 30 to 50% narrower than HSE06's, which may itself be too wide.", "With spin–orbit coupling a gap in r²SCAN is usually too narrow, so it needn't be nearer the real one than the gap without."], "caution": "Some of these results are doubtful; see the notes after them.", "structure": {"cell": {"a": 5.282, "c": 9.945}, "sites": [["Bi", "2b", 0, 0, 0], ["Pt", "2c", "1/3", "2/3", 0.25], ["Sb", "2d", "2/3", "1/3", 0.25], ["O", "12i", 0.0019, 0.3643, 0.6407]], "relaxed_in": "r²SCAN", "starting_structure": "a calculated one from the Alexandria database"}, "values": {"refractive_index_at_long_wavelengths": 2.33, "electronic_permittivity": 5.44, "refractive_index_at_589_nm": 2.45, "refractive_index_at_589_nm_by_polarisation": {"across c": 2.47, "along c": 2.39}, "birefringence_at_long_wavelengths": 0.079, "birefringence_at_589_nm": 0.083, "abbe_number": 14, "onset_of_direct_absorption_at_1_per_μm_eV": 3.01, "onset_above_band_gap_eV": 0.18, "onset_of_direct_absorption_at_10_per_μm_eV": 3.61, "direct_absorption_at_589_nm_per_μm": 0, "efficiency_of_an_ideal_solar_cell_0.5_μm_thick_by_direct_absorption_percent": 4.5}, "ground_state": {"method": "r²SCAN", "program": "dft", "energy_above_hull_meV_per_atom": 7, "magnetic_order": "none"}, "notes_on_the_results": {"notes": ["Every transition is moved up by 0.99 eV, which makes the least direct gap 2.92 eV, as in HSE06. The band gap in HSE06 is 2.83 eV, and without phonons nothing is absorbed between the two.", "The transition across r²SCAN's least direct gap, at M, is weak: its Kane energy 2|p|²/m is 0.10 eV, as a mean over polarisations (0.15 across c and 0.00 along c). The first transition at that point whose mean Kane energy is 1 eV or more lies 2.60 eV higher.", "Some polarisation reaches 1 per μm at 2.97 eV, and at 3.07 eV all of them do, a spread of 0.10 eV. By axis, it is first reached at 2.97 eV across c and 3.07 eV along c.", "Up to 10 eV, the mean ε₂, smoothed, has peaks of 3.2 at 4.2 eV, 8.5 at 6.8 eV and 2.8 at 9.7 eV.", "Sunlight (AM1.5G) offers 2.9 mA/cm² above the band gap of 2.83 eV, of which a film 500 nm thick on a mirror, with no reflection at its front, absorbs 1.9 by direct transitions. With only the radiative loss of a perfect absorber with that gap, a film's efficiency would be 4.5%.", "Spin–orbit coupling, which is left out, narrows the least direct gap by 0.24 eV, and may move the onsets by as much. The Abbe number would be lower, with the edge so near to blue light."]}, "run_times": {"this_property": ["HSE06 single point with band energies (18 atoms, 48 k-points, bands at 3 k-points): 29 s on 16 vCPUs (AMD EPYC).", "r²SCAN single point with independent-particle optics, 2 runs (18 atoms, 75 k-points): 13 s (1 k-point for the optics, 36 empty bands) and 3.8 min (63 empty bands) on 4 vCPUs (AMD EPYC).", "Together these used 24 vCPU-minutes."]}}